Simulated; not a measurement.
{"formula": "LaZnSbO", "space_group": "P4/nmm", "property": "point defect", "of": {"defect": "Zn vacancy"}, "method": {"name": "r²SCAN supercell at one k-point, searched from several starting structures in PBEsol, corrected for its size, and set against HSE06's band edges", "program": "VASP 6.6.1, with our DFT code for the band edges and the permittivity, and pydefect 0.10.1 for the correction"}, "notes": ["At a charge of 0 or above, the vacancy's holes can bond the anions around it in many ways. So further starting structures brought those anions together, or moved one towards the empty site. The most promising new structures, if any, were also relaxed in r²SCAN, and count where it finds them clearly lower. A still lower one isn't ruled out.", "The remaining notes are on the crystal's structure and ground state.", "With spin–orbit coupling a gap in r²SCAN is usually too narrow, so it needn't be nearer the real one than the gap without."], "caution": "Some of these results are doubtful; see the notes after them.", "values": {"host_band_gap_eV": 0.58, "stable_charges": [0, -1, -2], "transition_levels": [{"charges": "0/-1", "above_valence_band_eV": 0.01, "below_conduction_band_eV": 0.57, "kind": "shallow acceptor"}, {"charges": "-1/-2", "above_valence_band_eV": 0.05, "below_conduction_band_eV": 0.53, "kind": "shallow acceptor"}], "formation_energy_with_fermi_level_at_valence_band_top_eV": {"0": 0.74, "-1": 0.76, "-2": 0.8}, "formation_energy_with_fermi_level_in_mid_gap_eV": 0.22, "growth_for_these_energies": {"favours_the_defect": "most", "chemical_potentials_from_elements_at_0_K_eV": {"Zn": -0.35}, "in_equilibrium_with": ["elemental Sb", "solid La₂SbO₂ from our own calculations"]}, "opposite_growth": {"chemical_potentials_from_elements_at_0_K_eV": {"Zn": 0.0}, "in_equilibrium_with": ["elemental Zn"], "adds_to_formation_energy_eV": 0.35}}, "structure": {"origin_choice": 2, "cell": {"a": 4.228, "c": 9.602}, "sites": [["La", "2c", 0.25, 0.25, 0.3796], ["Zn", "2a", 0.75, 0.25, 0], ["Sb", "2c", 0.25, 0.25, 0.8226], ["O", "2b", 0.75, 0.25, 0.5]], "relaxed_in": "r²SCAN", "starting_structure": "a calculated one from the Materials Project"}, "ground_state": {"method": "r²SCAN", "program": "our DFT code", "energy_above_hull_meV_per_atom": 0, "magnetic_order": "none"}, "notes_on_the_results": {"notes": ["Charges from +2 to −2 were calculated, in a supercell of 48 atoms whose images lie 9.5 Å apart. There, at one mean-value k-point, away from Γ, VASP relaxed ten defect structures with PBEsol, and then, with r²SCAN, the best at each charge that the defect held. A relaxation stops, often at its first step in the second functional, once it is predicted to gain under 4 meV more in the first or 8 meV in the second, and that gain is counted. One that runs out of steps may have up to 50 meV left. The size correction (after Kumagai and Oba) uses a static permittivity of 24 to 26 by axis, from our DFT code's perturbation theory with r²SCAN. That functional gives this crystal a direct gap of only 0.20 eV, so the permittivity is a rough one, from a coarse k-mesh that avoids the points of high symmetry.", "Aligned by the mean electrostatic potential, HSE06's valence-band top lies 0.17 eV below r²SCAN's, and its conduction-band bottom 0.23 eV above r²SCAN's, whose gap is 0.19 eV with the supercell's settings. Spin–orbit coupling is left out, and may narrow that gap by up to a few tenths of an eV. Unless it is said below, a deep level stays put while those edges move, so its depth changes by that edge's shift.", "The level (0/−1) is shallow: no deeper state of its hole was found by a search that began in PBEsol, and a hydrogen-like model with a calculated band mass of 0.55 free-electron masses binds it by roughly 0.012 eV. The level (−1/−2) is shallow: no deeper state of its hole was found by a search that began in PBEsol, and a hydrogen-like model with a calculated band mass of 0.55 free-electron masses binds it by roughly 0.047 eV.", "At a charge of −2, its 4 nearest Sb (at first 2.71 Å away) move by under 0.05 Å on average, and its 4 nearest Zn (at first 2.99 Å away) move about 0.2 Å inwards.", "O₂ is taken as no richer than at 1000 K and 1 bar, and all else is at 0 K. With the Fermi level less than 0.18 eV below the conduction-band bottom its energy is below zero, so it would form until it had pushed the Fermi level back.", "The remaining notes are on the crystal's structure and ground state.", "In r²SCAN, a gap as narrow as this crystal's is often half the real one, or less."], "on_the_method": {"known_error": "This sort of defect wasn't checked systematically, but donors' levels deeper than 0.1 eV were 0.4 eV from measured ones on average, and anion vacancies' 0.6 eV; formation energies were 0.5 eV off for Schottky and Frenkel pairs, nearly all in halides, and a like calculation of neutral oxygen vacancies was 0.8 eV off."}}, "run_times": {"this_property": ["Our DFT code, r²SCAN single point (8 atoms, 64 k-points): 8 s on 4 vCPUs (Intel Xeon).", "Our DFT code, HSE06 single point (8 atoms, 147 k-points): 2.0 min on 16 vCPUs (Intel Xeon).", "Our DFT code, HSE06 single point with band energies, 5 runs (8 atoms, 147 k-points): from 2.5 min (bands at 5 k-points) to 4.9 min (bands at 9 k-points) on 16 vCPUs (Intel Xeon), summing to 19 min.", "Our DFT code, r²SCAN single point with band energies (8 atoms, 147 k-points, bands at 4 k-points): 11 s on 4 vCPUs (Intel Xeon).", "Our DFT code, r²SCAN DFPT permittivity and Born charges with their ground state (8 atoms, 75 k-points): 5.6 min on 4 vCPUs (Intel Xeon).", "Our DFT code, r²SCAN DFPT Γ-point phonons with their ground state (8 atoms, 75 k-points): 6.2 min on 16 vCPUs (Intel Xeon).", "pydefect, finite-size charge corrections, 6 runs: 2 to 3 s each on 4 vCPUs, summing to 13 s.", "Its runs, timed or not, include those on the perfect crystal, and any on an element, but not those behind its hull of competing phases."]}}